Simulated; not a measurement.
{"formula": "C14H20O3S", "space_group": "C2", "property": "electric field gradients and quadrupole couplings", "method": {"name": "r²SCAN+rVV10", "program": "dft", "known_error": "In our tests on 74 crystals, 83 quadrupole couplings of various elements lay typically 10% from the measured ones, and within 25% four times in five, though small ones can be far off."}, "notes": ["The gradients are for atoms at rest. Vzz is the tensor's principal value of largest size. A coupling is the size of eQVzz/h, for the isotope's tabulated quadrupole moment Q (Stone, IAEA, INDC(NDS)-0833, 2021). A site's number counts its element's sites in the structure's order.", "Our tests had no ²H. Where water or a CH₃, NH₃ or NH₄ group turns, a measured coupling is an average, and can be far smaller.", "The remaining notes are on the crystal's structure and ground state.", "In a crystal of molecules, the gap in r²SCAN+rVV10 was typically 35 to 45% narrower than by G₀W₀ in our tests."], "caution": "Some of these results are doubtful; see the notes after them.", "values": {"sites": {"C1": {"Vzz_1e21_V_per_m2": 3.56, "asymmetry": 0.18}, "C2": {"Vzz_1e21_V_per_m2": 2.6, "asymmetry": 0.15}, "C3": {"Vzz_1e21_V_per_m2": 2.68, "asymmetry": 0.15}, "C4": {"Vzz_1e21_V_per_m2": 0.81, "asymmetry": 0.51}, "C5": {"Vzz_1e21_V_per_m2": 3.13, "asymmetry": 0.18}, "C6": {"Vzz_1e21_V_per_m2": 2.03, "asymmetry": 0.09}, "C7": {"Vzz_1e21_V_per_m2": 0.59, "asymmetry": 0.29}, "C8": {"Vzz_1e21_V_per_m2": 3.4, "asymmetry": 0.23}, "C9": {"Vzz_1e21_V_per_m2": 0.44, "asymmetry": 0.41}, "C10": {"Vzz_1e21_V_per_m2": 3.21, "asymmetry": 0.41}, "C11": {"Vzz_1e21_V_per_m2": -2.08, "asymmetry": 0.14}, "C12": {"Vzz_1e21_V_per_m2": 4.18, "asymmetry": 0.05}, "C13": {"Vzz_1e21_V_per_m2": 2.67, "asymmetry": 0.74}, "C14": {"Vzz_1e21_V_per_m2": 0.51, "asymmetry": 0.29}, "H1": {"Vzz_1e21_V_per_m2": 2.86, "asymmetry": 0.07, "isotope": "2H", "quadrupole_coupling_size_MHz": 0.197, "highest_NQR_line_MHz": 0.151}, "H2": {"Vzz_1e21_V_per_m2": 2.85, "asymmetry": 0.06, "isotope": "2H", "quadrupole_coupling_size_MHz": 0.197, "highest_NQR_line_MHz": 0.151}, "H3": {"Vzz_1e21_V_per_m2": 2.74, "asymmetry": 0.04, "isotope": "2H", "quadrupole_coupling_size_MHz": 0.189, "highest_NQR_line_MHz": 0.143}, "H4": {"Vzz_1e21_V_per_m2": 2.78, "asymmetry": 0.04, "isotope": "2H", "quadrupole_coupling_size_MHz": 0.192, "highest_NQR_line_MHz": 0.146}, "H5": {"Vzz_1e21_V_per_m2": 2.91, "asymmetry": 0.06, "isotope": "2H", "quadrupole_coupling_size_MHz": 0.201, "highest_NQR_line_MHz": 0.154}, "H6": {"Vzz_1e21_V_per_m2": 2.76, "asymmetry": 0.03, "isotope": "2H", "quadrupole_coupling_size_MHz": 0.191, "highest_NQR_line_MHz": 0.145}, "H7": {"Vzz_1e21_V_per_m2": 2.84, "asymmetry": 0.02, "isotope": "2H", "quadrupole_coupling_size_MHz": 0.196, "highest_NQR_line_MHz": 0.148}, "H8": {"Vzz_1e21_V_per_m2": 2.91, "asymmetry": 0.05, "isotope": "2H", "quadrupole_coupling_size_MHz": 0.201, "highest_NQR_line_MHz": 0.153}, "H9": {"Vzz_1e21_V_per_m2": 2.74, "asymmetry": 0.03, "isotope": "2H", "quadrupole_coupling_size_MHz": 0.19, "highest_NQR_line_MHz": 0.144}, "H10": {"Vzz_1e21_V_per_m2": 2.8, "asymmetry": 0.04, "isotope": "2H", "quadrupole_coupling_size_MHz": 0.194, "highest_NQR_line_MHz": 0.147}, "H11": {"Vzz_1e21_V_per_m2": 2.83, "asymmetry": 0.06, "isotope": "2H", "quadrupole_coupling_size_MHz": 0.196, "highest_NQR_line_MHz": 0.15}, "H12": {"Vzz_1e21_V_per_m2": 2.75, "asymmetry": 0.03, "isotope": "2H", "quadrupole_coupling_size_MHz": 0.19, "highest_NQR_line_MHz": 0.144}, "H13": {"Vzz_1e21_V_per_m2": 2.82, "asymmetry": 0.03, "isotope": "2H", "quadrupole_coupling_size_MHz": 0.195, "highest_NQR_line_MHz": 0.148}, "H14": {"Vzz_1e21_V_per_m2": 2.82, "asymmetry": 0.06, "isotope": "2H", "quadrupole_coupling_size_MHz": 0.195, "highest_NQR_line_MHz": 0.149}, "H15": {"Vzz_1e21_V_per_m2": 2.66, "asymmetry": 0.11, "isotope": "2H", "quadrupole_coupling_size_MHz": 0.184, "highest_NQR_line_MHz": 0.143}, "H16": {"Vzz_1e21_V_per_m2": 2.8, "asymmetry": 0.02, "isotope": "2H", "quadrupole_coupling_size_MHz": 0.193, "highest_NQR_line_MHz": 0.146}, "H17": {"Vzz_1e21_V_per_m2": 2.77, "asymmetry": 0.09, "isotope": "2H", "quadrupole_coupling_size_MHz": 0.192, "highest_NQR_line_MHz": 0.148}, "H18": {"Vzz_1e21_V_per_m2": 2.8, "asymmetry": 0.03, "isotope": "2H", "quadrupole_coupling_size_MHz": 0.194, "highest_NQR_line_MHz": 0.147}, "H19": {"Vzz_1e21_V_per_m2": 2.79, "asymmetry": 0.03, "isotope": "2H", "quadrupole_coupling_size_MHz": 0.193, "highest_NQR_line_MHz": 0.146}, "H20": {"Vzz_1e21_V_per_m2": 2.83, "asymmetry": 0.03, "isotope": "2H", "quadrupole_coupling_size_MHz": 0.195, "highest_NQR_line_MHz": 0.148}, "O1": {"Vzz_1e21_V_per_m2": -18.1, "asymmetry": 1.0, "isotope": "17O", "quadrupole_coupling_size_MHz": 11.2, "highest_NQR_line_MHz": 2.96}, "O2": {"Vzz_1e21_V_per_m2": 12.0, "asymmetry": 0.14, "Vzz_axis": "towards a neighbouring S", "isotope": "17O", "quadrupole_coupling_size_MHz": 7.45, "highest_NQR_line_MHz": 2.23}, "O3": {"Vzz_1e21_V_per_m2": 12.2, "asymmetry": 0.09, "Vzz_axis": "towards a neighbouring S", "isotope": "17O", "quadrupole_coupling_size_MHz": 7.52, "highest_NQR_line_MHz": 2.25}, "S": {"Vzz_1e21_V_per_m2": -1.6, "asymmetry": 0.22, "isotope": "33S", "quadrupole_coupling_size_MHz": 2.69, "highest_NQR_line_MHz": 1.36}}}, "structure": {"cell": {"a": 16.615, "b": 9.547, "c": 8.598, "beta": 89.25}, "sites": [["C", "4c", 0.0046, 0.0024, 0.245], ["C", "4c", 0.03, 0.1357, 0.1977], ["C", "4c", 0.0533, 0.8875, 0.2085], ["C", "4c", 0.0728, 0.9831, 0.6665], ["C", "4c", 0.1012, 0.1539, 0.114], ["C", "4c", 0.1022, 0.5753, 0.9537], ["C", "4c", 0.1156, 0.5774, 0.4079], ["C", "4c", 0.1252, 0.9037, 0.1266], ["C", "4c", 0.1292, 0.3347, 0.5155], ["C", "4c", 0.138, 0.5, 0.8187], ["C", "4c", 0.148, 0.0369, 0.078], ["C", "4c", 0.1497, 0.4887, 0.5378], ["C", "4c", 0.1882, 0.6068, 0.9051], ["C", "4c", 0.2402, 0.5088, 0.5482], ["H", "4c", -0.0073, 0.2261, 0.2249], ["H", "4c", 0.0345, 0.7839, 0.2459], ["H", "4c", 0.0505, 0.5643, 0.4009], ["H", "4c", 0.0904, 0.873, 0.6623], ["H", "4c", 0.0596, 0.6577, 0.9284], ["H", "4c", 0.0676, 0.02, 0.5465], ["H", "4c", 0.0641, 0.3202, 0.5138], ["H", "4c", 0.0918, 0.5179, 0.0608], ["H", "4c", 0.1211, 1.0436, 0.7187], ["H", "4c", 0.1292, 0.6878, 0.4282], ["H", "4c", 0.1205, 0.2569, 0.0757], ["H", "4c", 0.1545, 0.2698, 0.6072], ["H", "4c", 0.1435, 0.5467, 0.2977], ["H", "4c", 0.1635, 0.8149, 0.1013], ["H", "4c", 0.1541, 0.3903, 0.8329], ["H", "4c", 0.1539, 0.2983, 0.4042], ["H", "4c", 0.2005, 0.7066, 0.8496], ["H", "4c", 0.2324, -0.019, 0.5636], ["H", "4c", 0.2335, 0.9423, 0.3625], ["H", "4c", 0.255, 0.6179, 0.5728], ["O", "4c", 0.1081, 0.5411, 0.6765], ["O", "4c", 0.2236, 0.1722, 0.8581], ["O", "4c", 0.2409, 0.4224, 0.0996], ["S", "4c", 0.2366, 0.0572, 0.9652]], "relaxed_in": "r²SCAN+rVV10", "starting_structure": "a measured one from the Crystallography Open Database"}, "ground_state": {"method": "r²SCAN+rVV10", "program": "dft", "energy_above_hull_meV_per_atom": 171, "magnetic_order": "none"}, "notes_on_the_results": {"notes": ["By Löwdin's projections, O1's p orbital along the axis of Vzz holds 1.88 electrons, and the two across it 1.43 each on average; O2's p orbital along the axis of Vzz holds 1.45 electrons, and the two across it 1.76 each on average; O3's p orbital along the axis of Vzz holds 1.45 electrons, and the two across it 1.76 each on average. These counts move charge from anions to cations, so they compare only between sites with like neighbours, and to about 0.03 electron. In our tests such counts followed large changes of a gradient, but not always those of about 10%.", "Where the asymmetry is near 1, Vzz's sign and axis say little.", "The remaining notes are on the crystal's structure and ground state.", "Its volume ends 8% smaller than in the measured structure from which it began. The calculation leaves out thermal and zero-point expansion."]}, "run_times": {"this_property": ["r²SCAN+rVV10 single point with electric field gradients (76 atoms, 72 k-points): 28 s on 16 vCPUs (AMD EPYC).", "r²SCAN+rVV10 single point (76 atoms, 72 k-points): 56 s on 16 vCPUs (AMD EPYC).", "Together these used 22 vCPU-minutes."]}}